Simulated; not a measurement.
{"formula": "AgMn2S4", "space_group": "Fd-3m", "property": "magnetic ground state among collinear orders", "method": {"name": "r²SCAN", "program": "dft", "known_error": "On metals of V to Ni other than oxides and halides in our tests, it told rightly whether a magnet has a net moment or is an antiferromagnet in 82 of 96, made strong magnets' net moments 14% too large on average, and gave moments to 13 of 22 that have no magnetic order. Its competing phases and elements may have used any of our builds. Put on one zero, their energies agreed within 0.13 meV per atom in nine of ten, but about one magnetic run in fifty ended in another state."}, "notes": ["The moments are spins alone, and a site's is that within a sphere whose radius is about 0.4 of its atom's shortest bond.", "The polarisation is averaged over about 0.1 eV.", "Without a U, r²SCAN can turn an insulating sulfide or selenide with moments into a metal, as r²SCAN did GaV₄S₈ in our tests, though most such metals had no gap in HSE06 either.", "r²SCAN can give a metal moments that are too large, or that the real one lacks, and can choose the wrong order."], "caution": "Some of these results are doubtful; see the notes after them.", "structure": {"origin_choice": 2, "cell": {"a": 10.205}, "sites": [["Ag", "8a", 0.125, 0.125, 0.125], ["Mn", "16d", 0.5, 0.5, 0.5], ["S", "32e", 0.2636, 0.2636, 0.2636]], "relaxed_in": "r²SCAN", "starting_structure": "a calculated one from the Alexandria database"}, "values": {"magnetic_order": "ferromagnetic", "kind_of_order_is_decided_in_this_method": true, "net_moment_μB_per_formula_unit": 7.0, "magnetisation_T": 0.61, "site_moments_μB": {"Ag": -0.07, "Mn": 3.57, "S": -0.13}, "spin_polarisation_at_fermi_level_percent": 100, "whole_band_gap_of_the_insulating_spin_eV": 0.85, "list_of_orders": [{"order": "parallel spins", "energy_meV_per_magnetic_atom": 0}, {"order": "spins opposed in 2/3 of the Mn–Mn pairs at 3.61 Å and 2/3 at 6.25 Å", "energy_meV_per_magnetic_atom": 50}, {"order": "spins opposed in 1/4 of the Mn–Mn pairs at 3.61 Å and half at 6.25 Å", "energy_meV_per_magnetic_atom": 69}, {"order": "spins opposed in 1/3 of the Mn–Mn pairs at 3.61 Å and 2/3 at 6.25 Å", "energy_meV_per_magnetic_atom": 80}]}, "ground_state": {"method": "r²SCAN", "program": "dft", "energy_above_hull_meV_per_atom": 0}, "notes_on_the_results": {"notes": ["By their coarse meshes of k-points, the list's energies can be several meV off.", "This is the lowest state found from five collinear starts. The list's distances and energies, per Mn, are from rougher runs with fewer k-points, on the structure relaxed from parallel spins. With the two compared states relaxed and with the full k-points, the best other state lies 32 meV per Mn higher. The list leaves out further states, from +97 up.", "The best other state, which lay at +50 meV per Mn in the rougher runs, has relaxed into a structure that differs from the ground state's by a strain of up to 3.4% and shifts of up to 0.03 Å. A start with parallel spins that is relaxed from there reaches no clearly lower form.", "It is a half-metal, with its gap in the minority spin."]}}